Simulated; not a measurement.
{"formula": "Cu2HgSiS4", "space_group": "I-42m", "property": "Seebeck coefficient against doping and temperature", "of": {"carriers": "holes"}, "method": {"name": "Boltzmann equation at a constant relaxation time, on HSE06's bands with spin–orbit coupling, as our own script fitted them to its levels and r²SCAN's", "program": "The DFT code and BoltzTraP2 26.3.1", "known_error": "In our tests on 16 doped crystals with gaps under 1 eV in r²SCAN, it missed 66 measured coefficients by 20 μV/K in the median, and nine in ten by under 70."}, "notes": ["BoltzTraP2 interpolated the bands from 204 k-points that symmetry leaves distinct, and misses further points near the edges by about 2 meV.", "Each mass is that of one parabolic band with as many holes and the same conductivity or Seebeck coefficient.", "The values without an axis are for grains of all orientations side by side.", "While one sign of carrier conducts, the coefficient depends on how the relaxation time changes with energy, and not on its length. The second set of values has scattering in proportion to the density of states, which in doped crystals missed measurements by more, nearly always falling short, and sometimes had the wrong sign.", "Doping only moves the Fermi level in the static crystal's bands, which is crude at 10²¹ per cm³. Phonon drag and polarons are left out, and whether the crystal can be so doped or so heated isn't calculated.", "The remaining notes are on the crystal's structure and ground state.", "r²SCAN puts Cu's and Ag's filled d levels too high, so such a compound's gap is typically 0.6 to 1.1 eV too narrow, and can close."], "caution": "Some of these results are doubtful; see the notes after them.", "values": {"net_doping_per_cm3": [1e+18, 1e+19, 1e+20, 1e+21], "seebeck_coefficient_microvolt_per_K": {"300 K": [606, 411, 230, 87], "600 K": [725, 527, 332, 159], "900 K": [786, 588, 391, 205]}, "seebeck_coefficient_with_scattering_by_density_of_states_microvolt_per_K": {"300 K": [463, 274, 134, 35], "600 K": [617, 420, 233, 80], "900 K": [687, 495, 300, 126]}, "seebeck_coefficient_by_axis_microvolt_per_K": {"a": {"300 K": [609, 413, 232, 91], "600 K": [731, 533, 339, 167], "900 K": [794, 595, 398, 212]}, "c": {"300 K": [602, 406, 225, 79], "600 K": [711, 513, 318, 142], "900 K": [770, 572, 375, 189]}}, "conductivity_over_relaxation_time_1e18_per_ohm_m_s": {"300 K": [0.03, 0.3, 2.9, 28], "600 K": [0.027, 0.27, 2.7, 25], "900 K": [0.023, 0.23, 2.3, 21]}, "conductivity_over_relaxation_time_by_axis_1e18_per_ohm_m_s": {"a": {"300 K": [0.029, 0.29, 2.9, 28], "600 K": [0.027, 0.27, 2.7, 26], "900 K": [0.024, 0.24, 2.4, 23]}, "c": {"300 K": [0.032, 0.31, 3.1, 28], "600 K": [0.027, 0.27, 2.6, 23], "900 K": [0.021, 0.21, 2.1, 19]}}, "undoped_seebeck_coefficient_microvolt_per_K": {"900 K": -532}, "undoped_seebeck_coefficient_with_scattering_by_density_of_states_microvolt_per_K": {"900 K": -853}, "undoped_seebeck_coefficient_by_axis_microvolt_per_K": {"a": {"900 K": -569}, "c": {"900 K": -417}}, "undoped_conductivity_over_relaxation_time_1e18_per_ohm_m_s": {"900 K": 0.0005}, "undoped_conductivity_over_relaxation_time_by_axis_1e18_per_ohm_m_s": {"a": {"900 K": 0.00057}, "c": {"900 K": 0.00036}}, "undoped_carriers_of_each_sign_per_cm3": {"900 K": 4000000000000000.0}, "fermi_level_below_the_valence_band_top_eV": {"300 K": [-0.1, -0.03, 0.03, 0.15], "600 K": [-0.28, -0.16, -0.03, 0.12], "900 K": [-0.49, -0.31, -0.13, 0.07]}, "conductivity_mass_in_electron_masses": {"300 K": [0.95, 0.95, 0.96, 1.0], "600 K": [1.0, 1.0, 1.0, 1.1], "900 K": [1.2, 1.2, 1.2, 1.3]}, "seebeck_mass_in_electron_masses": {"300 K": [2.4, 2.4, 2.7, 3.0], "600 K": [3.0, 3.0, 3.0, 3.3], "900 K": [3.2, 3.2, 3.2, 3.3]}, "highest_power_factor_over_relaxation_time_1e10_W_per_m_K2_s": {"300 K": 21, "600 K": 63, "900 K": 90}, "doping_at_that_power_factor_per_cm3": {"300 K": 5e+20, "600 K": 1e+21, "900 K": 1e+21}, "seebeck_coefficient_at_that_power_factor_microvolt_per_K": {"300 K": 119, "600 K": 159, "900 K": 205}, "gap_of_these_bands_eV": 1.56}, "structure": {"cell": {"a": 5.467, "c": 10.276}, "sites": [["Cu", "4d", 0, 0.5, 0.25], ["Hg", "2a", 0, 0, 0], ["Si", "2b", 0, 0, 0.5], ["S", "8i", 0.2167, 0.2167, 0.3692]], "relaxed_in": "r²SCAN", "starting_structure": "a calculated one from the Alexandria database"}, "ground_state": {"method": "r²SCAN", "program": "dft", "energy_above_hull_meV_per_atom": 0, "magnetic_order": "none"}, "notes_on_the_results": {"notes": ["The bands are r²SCAN's, corrected by a fit to HSE06's own levels at 51 k-points. Near the edges the fit misses a point that is left out of it by about 8 meV, on average.", "The bands have a gap of 1.56 eV, against a gap of 0.66 eV in r²SCAN with spin–orbit coupling.", "Within 0.3 eV of their top, the valence bands have maxima at Γ (one valley), at Γ (one valley, shared by 2 bands, 0.05 eV lower), at the zone-boundary point k = (0.5, 0.5, 0) (2 valleys, 0.16 eV lower) and at the zone-boundary point k = (0.5, 0.5, 0) (2 valleys, 0.27 eV lower). Here k is in the reciprocal axes of the conventional cell. Valleys with a barrier of under 15 meV between them count as one.", "The undoped values hang on the gap, and the coefficient above all on the assumption that electrons and holes have the same relaxation time. At 900 K they hold only for a perfect crystal, since a real one's defects can outnumber so few carriers. At 900 K the coefficient can be tens of μV/K off, since the sums count no state over 18 kT from the Fermi level. At 300 and 600 K the gap is too wide for the sums to give them.", "The highest power factor is sought among the dopings of 10¹⁷ to 10²¹ per cm³ that give the coefficient the carriers' own sign, and leave the Fermi level within 0.5 eV of the gap. At 600 and 900 K it is still rising at one of those limits."]}, "run_times": {"this_property": ["r²SCAN+SOC single point with band energies, 3 runs (8 atoms, 147 k-points): from 13 s (bands at 30 k-points) to 24 s (bands at 109 k-points) on 16 vCPUs (AMD EPYC), summing to 59 s.", "r²SCAN+SOC single point with band energies, 3 runs (8 atoms, 147 k-points): from 19 s (bands at 3 k-points) to 23 s (bands at 8 k-points) on 4 vCPUs (AMD EPYC), summing to 63 s.", "Gaussian-process model of a hybrid's correction to the bands, 3 runs: 2 s each on 4 vCPUs (AMD EPYC), summing to 6 s.", "HSE06+SOC single point with band energies, 2 runs (8 atoms, 3×3×3 k-mesh, light settings): 70 s (bands at 20 k-points) and 97 s (bands at 25 k-points) on 16 vCPUs (AMD EPYC).", "BoltzTraP2, band interpolation and Boltzmann transport (8 atoms, 10 bands, 204 irreducible k-points): 12 s on 4 vCPUs (AMD EPYC).", "BoltzTraP2, band interpolation and search for valleys (8 atoms, 10 bands, 204 irreducible k-points): 13 s on 4 vCPUs (AMD EPYC).", "Together these used 67 vCPU-minutes."]}}